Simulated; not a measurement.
{"formula": "Sn3As4", "space_group": "C2/m", "property": "optical response and colour of a metal", "method": {"name": "r²SCAN+rVV10", "program": "dft", "known_error": "In our tests on 21 metals, its reflectance near 633 nm missed the measured one by 4 percentage points in the median, but by 19 to 28 in copper, TiN and AuAl₂, and in an earlier test by 38 in VN."}, "notes": ["The spectrum is that of independent particles, without local fields or spin–orbit coupling. The free electrons' damping isn't calculated, but taken as 0.1 eV. The transitions between bands are smeared by 0.1 eV, and their lifetimes, which would smooth peaks and dips, are left out.", "A reflectance is a flat surface's at normal incidence, and the colour is that of its mirror reflection in daylight. They and ε are means over polarisations. The film is free-standing and has that mean ε, and the sunlight is AM1.5G. The sphere is far smaller than the wavelength, and a value for a range is a mean over photon energy. The dip is the lowest clear local minimum from 390 to 750 nm, and its place is only rough.", "The lowest plasmon is taken as the first energy at which ε₁ rises through zero with an ε₂ under 2, or under 5 if that zero is sharp. The strongest peak of energy loss can lie far higher. Over 8 eV ε₁ often grazes zero, so the plasmon can be many eV wide, and another zero could have counted. Its energy hasn't been tested against measurement."], "caution": "The crystal's structure or ground state is in some doubt; see the notes after the results.", "structure": {"cell": {"a": 14.667, "b": 3.991, "c": 6.812, "beta": 116.31}, "sites": [["Sn", "2a", 0, 0, 0], ["Sn", "4i", 0.3102, 0, 0.2674], ["As", "4i", 0.0722, 0, 0.465], ["As", "4i", 0.3529, 0, 0.9247]], "relaxed_in": "r²SCAN+rVV10", "starting_structure": "a calculated one from the Open Quantum Materials Database"}, "values": {"unscreened_plasma_energy_of_free_electrons_eV": 4.53, "least_unscreened_plasma_energy_over_polarisations_eV": 2.07, "polarisation_of_plasmon_and_onset": "in the direction in which the crystal conducts best", "lowest_plasmon_eV": 15.72, "interband_onset_eV": null, "reflectance_percent": {"450 nm": 55, "550 nm": 53, "633 nm": 57, "650 nm": 56}, "permittivity_at_633_nm": {"ε1": 0.4, "ε2": 23}, "dip_in_reflectance": {"wavelength_nm": 530, "reflectance_percent": 53}, "interband_ε2": {"0.5 eV": 30, "0.75 eV": 23, "1 eV": 25, "1.25 eV": 24, "1.5 eV": 24, "2 eV": 22, "3 eV": 16, "5 eV": 8.2}, "colour_CIELAB": {"L*": 78, "a*": 2, "b*": -1, "C*": 3}, "sunlight_absorbed_by_an_opaque_piece_percent": 44, "daylight_through_a_10_nm_film_percent": 22, "width_of_hyperbolic_range_eV": 0.16, "absorption_of_a_small_sphere_in_water_um2_per_um3": {"400 to 700 nm": 11, "700 to 1350 nm": 4.1}, "mean_interband_ε2_from_800_to_2500_nm": 24}, "ground_state": {"method": "r²SCAN+rVV10", "program": "dft", "energy_above_hull_meV_per_atom": 70, "magnetic_order": "none"}, "notes_on_the_results": {"notes": ["The free electrons' plasma energy is 4.53 eV (5.8 along b, 4.9 perpendicular to the bc plane and 2.1 along c). The plasmon is given for light polarised in the direction in which the crystal conducts best. With the transitions between bands, the lowest plasmon lies at 15.72 eV, where that polarisation's ε₁ rises through zero and ε₂, with the free electrons' part, is 0.28.", "For light polarised in the direction in which the crystal conducts best, the ε₂ of the transitions between bands is already over 1 at 0.3 eV, the lowest energy that is looked at, so no onset is given. A clear window, in which it stays under 1 just above the plasmon, is looked for only where the plasmon lies under 5 eV.", "At 633 nm, by axis, ε is −7.0 + 35i nearly perpendicular to the bc plane, −6.7 + 19i along b and 15 + 14i at 3° from c. Depending on the polarisation, the reflectance runs from 43 to 66%, a contrast of 23 points.", "The absorption of a small sphere of it in water has no strong, clear peak between 0.5 and 5 eV, but rises to 63 μm² per μm³ by 5 eV. The sphere's plasmon needs ε₁ near −3.5 and a small ε₂.", "From 0.67 eV to 0.83 eV the crystal is hyperbolic: ε₁ is negative for one polarisation and positive for another, and in both larger in size than ε₂. The loss matters least at 0.74 eV, where ε is −44 + 35i along b and 12 + 9.5i at 3° from c. Its lower end is set by the positive ε₁, and just beyond it ε is 9.8 + 10i along c. Its upper end is set by the negative ε₁, and just beyond it ε is −30 + 31i along b.", "The remaining notes are on the crystal's structure and ground state.", "Another structure of this formula, one from the Materials Project in space group P-43m, lies 56 meV per atom below the crystal."]}, "run_times": {"this_property": ["r²SCAN+rVV10 single point with independent-particle optics (7 atoms, 384 k-points, 102 bands, k·p interpolation between the k-points): 52 s on 16 vCPUs (Intel Xeon)."]}}